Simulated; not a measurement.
{"formula": "LiLaBe2H8", "space_group": "P-3", "property": "relaxed structure and formation energy", "method": {"name": "r²SCAN", "program": "dft", "known_error": "On compounds other than oxides and halides in our tests, it missed measured formation enthalpies by 0.06 eV per atom and volumes by 1.6% on average. Its competing phases and elements may have used any of our builds. Put on one zero, their energies agreed within 0.13 meV per atom in nine of ten, but about one magnetic run in fifty ended in another state."}, "notes": ["A learned potential took the relaxation's first steps, and DFT finished it. No distortion of lower symmetry was looked for, except any that an order of spins or orbitals brings, so the crystal may be unstable against one.", "The hull is built from a list of measured and predicted phases of these elements, in the same method. Most of those were relaxed by a learned potential and then loosely by DFT, which in a few left the potential's cell as it was.", "The formation energy leaves out zero-point energy, which matters with so much hydrogen.", "A label such as H1 counts that element's sites, in the structure's order.", "The formation energy is relative to bcc Li, double hcp La, hcp Be and H₂ molecules.", "Our list of phases has no other structure of this formula, so none was compared.", "The gap in r²SCAN is typically 20 to 30% too narrow, by our tests."], "structure": {"cell": {"a": 4.499, "c": 6.676}, "sites": [["Li", "1a", 0, 0, 0], ["La", "1b", 0, 0, 0.5], ["Be", "2d", "1/3", "2/3", 0.2487], ["H", "2d", "1/3", "2/3", 0.4735], ["H", "6g", 0.0675, 0.3316, 0.2045]], "relaxed_in": "r²SCAN", "before_relaxation": {"source": "a calculated one from the Alexandria database", "space_group": "P-3", "cell": {"a": 4.452, "c": 6.664}, "sites": [["Li", "1a", 0, 0, 0], ["La", "1b", 0, 0, 0.5], ["Be", "2d", "1/3", "2/3", 0.2482], ["H", "2d", "1/3", "2/3", 0.4736], ["H", "6g", 0.0567, 0.3307, 0.204]]}}, "values": {"formation_energy_eV_per_atom": -0.378, "energy_above_hull_meV_per_atom": 0, "cohesive_energy_eV_per_atom": 3.03, "band_gap_eV": 3.72, "gap_is_direct": false, "least_direct_gap_eV": 3.79, "density_g_per_cm3": 2.44, "volume_Å3_per_atom": 9.75, "magnetic_order": "none", "dimensions_of_bonding": 3, "is_polar": false, "nearest_neighbours_Å": {"Be–H": 1.41, "Li–H": 1.93, "La–H": 2.4}, "neighbours": {"Li": "6 H at 1.93 Å [LiH₆ octahedron, angles 76 to 104°]", "La": "12 H (6 at 2.40 and 6 at 2.60 Å) [LaH₁₂ cuboctahedron]", "Be": "4 H (3 at 1.41 and 1 at 1.50 Å) [BeH₄ tetrahedron, angles 102 to 116°]", "H1": "1 Be at 1.50 Å and 3 La at 2.60 Å", "H2": "1 Be at 1.41 Å, 1 Li at 1.93 Å and 1 La at 2.40 Å"}, "shortest_distances_of_other_pairs_Å": {"Li–Be": 3.08, "La–Be": 3.09, "Li–La": 3.34}, "lowest_mixture_of_other_formulas": [{"formula": "LaBe2H7", "space_group": "C2/m", "share_of_atoms": 0.625, "formation_energy_eV_per_atom": -0.339, "structure_is_from": "our own calculations"}, {"formula": "Li2BeH4", "space_group": "P2_1/c", "share_of_atoms": 0.292, "formation_energy_eV_per_atom": -0.357, "structure_is_from": "the Materials Project"}, {"formula": "LaH3", "space_group": "P6_3cm", "share_of_atoms": 0.083, "formation_energy_eV_per_atom": -0.683, "structure_is_by_analogy": true}], "energy_above_that_mixture_meV_per_atom": -5}, "notes_on_the_results": {"notes": ["Through its 6 H, Li shares faces with 2 La, and corners with 6 Be. Through its 12 H, La shares faces with 2 Li, and edges with 6 La and 6 Be. Through its 4 H, Be shares edges with 3 La, and corners with 3 Li.", "The relaxed crystal is itself among the listed phases, one from Alexandria.", "No moments survive from a start with parallel spins.", "The band gap is indirect, from a point near k = (0.16, 0.11, 0.44) to A. The least direct gap lies at A. Here k is in the reciprocal axes of the conventional cell."]}, "run_times": {"relaxation_and_ground_state": ["The learned potential PET-MAD, first guess at the structure, which DFT may not use (12 atoms): 11 s on 4 vCPUs (Intel Xeon).", "r²SCAN single point, 2 runs (12 atoms): 9 s (81 k-points, spin-polarised) and 11 s (375 k-points) on 4 vCPUs (Intel Xeon).", "r²SCAN relaxation (12 atoms, 81 k-points, 7 steps): 11 s on 4 vCPUs (Intel Xeon).", "r²SCAN single point with band energies, 2 runs (12 atoms, 81 k-points): 3 s (bands at 23 k-points) and 5 s (bands at 100 k-points) on 4 vCPUs (AMD EPYC).", "Together these used 3.3 vCPU-minutes."]}}